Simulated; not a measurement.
{"formula": "RbBr", "space_group": "Fm-3m", "property": "the gap's shift by zero-point motion and by warming, and its slope", "method": {"name": "the gap with temperature, starting from the crystal as relaxed in r²SCAN+rVV10", "program": "VASP 6.6.1; our DFT code; the learned potential PET-OMAD; the learned potential PET-MAD", "settings": {"functional": "r2SCAN"}, "run_in": "r²SCAN", "by_quantity": ["band gap: r²SCAN+rVV10's gap plus its shift to 300 K, by r²SCAN's harmonic phonons, and in part a learned potential's expansion of a structure that it relaxed and DFT didn't", "slope of the gap with temperature, zero-point shift of the gap: r²SCAN's harmonic phonons, and in part a learned potential's expansion of a structure that it relaxed and DFT didn't"], "in_general": "Second-order perturbation theory (Allen, Heine and Cardona, non-adiabatic) shifts the ground state's band edges by PBEsol's or r²SCAN's harmonic phonons, corrected for long polar waves. Thermal expansion comes from a learned potential, which relaxes the crystal itself, and its effect from the ground state's method. Anharmonicity, spin–orbit coupling and excitons are omitted. PBE's zero-point shifts mostly lie within 25% of measured ones (Miglio and others, 2020), and slopes are usually too gentle. A run that names no functional takes r²SCAN where the tool allows that for the crystal, and otherwise PBEsol. In our tests on 15 crystals, r²SCAN's zero-point shifts were 40% over measured ones at the median. PBEsol's shifts are ABINIT's or Quantum ESPRESSO 7.5's, with our own pseudopotentials. r²SCAN's are VASP's, from displaced supercells. Our scripts join the sums and work out α, the expansion, supercells' force constants and, outside ABINIT, the longest waves."}, "caution": "Some of these results are doubtful; see the notes after them.", "structure": {"cell": {"a": 6.847}, "sites": [["Rb", "4a", 0, 0, 0], ["Br", "4b", 0.5, 0.5, 0.5]], "relaxed_in": "r²SCAN+rVV10", "starting_structure": "a measured one from the Crystallography Open Database"}, "values": {"zero-point_shift_of_the_gap_with_r²SCAN's_phonons_in_meV": -218, "shift_of_the_gap_at_300_K_from_the_static_crystal's_with_r²SCAN's_phonons_in_meV": -657, "change_of_the_gap_with_temperature_near_300_K_with_r²SCAN's_phonons_in_meV/K": -1.798, "change_of_the_gap_with_temperature_near_300_K_at_a_fixed_lattice_with_r²SCAN's_phonons_in_meV/K": -1.504, "zero-point_shift_of_the_gap_at_a_fixed_lattice_with_r²SCAN's_phonons_in_meV": -200, "shift_of_the_gap_at_300_K_at_a_fixed_lattice_with_r²SCAN's_phonons_in_meV": -561, "band_gap_at_300_K_with_r²SCAN's_phonons_in_eV": 4.21, "Fröhlich_coupling_α_of_the_more_strongly_coupled_carrier_with_r²SCAN's_phonons": 8.4}, "notes_on_the_results": {"notes": ["The gap with temperature, by the non-adiabatic theory of Allen, Heine and Cardona in VASP, with r²SCAN's electrons and harmonic phonons in the ground state's own cell. Between the ground state's band edges this calculation has a gap of 4.98 eV.", "At a fixed lattice, zero-point motion moves the valence edge (at Γ) by +136 meV and the conduction edge (at Γ) by −64, and so the gap by −200. At 300 K these are +389, −173 and −561 meV.", "For comparison, the long-range field of polar phonons alone would bind a hole by 136 meV (α = 8.4, with ⟨√m⟩² = 2.4 electron masses), and an electron by 54 meV (α = 3.4, with ⟨√m⟩² = 0.38 electron masses). That is Fröhlich's αħω, with ε∞ = 2.4, ε₀ = 4.5 and a mean polar phonon of 16 meV. The Born charges and ε∞ are by perturbation theory in our DFT code, with r²SCAN.", "The phonons' mean energy is 9 meV. The atoms' root mean square displacements along one axis at 0 and 300 K are, in pm: Br 5.8 and 17.8; Rb 5.7 and 17.5.", "The thermal expansion is by the quasi-harmonic approximation to first order, in the learned potential PET-OMAD, on a structure that the potential relaxed and DFT didn't. Put on the ground state's own cell, it changes the volume by +0.66% at 0 K and +3.71% at 300 K. In r²SCAN+rVV10 that moves the gap by −18 and −96 meV, with a slope of −0.294 meV/K near 300 K. A second learned potential, PET-MAD, gives its own expansion, likewise of a structure that it relaxed, by which the gap in r²SCAN+rVV10 moves by −15 and −75 meV, with a slope of −0.233 meV/K. Such potentials' expansions are typically 10 to 20% off measurement.", "In all, the gap lies −218 meV from the static crystal's at 0 K, and −657 meV at 300 K. Near 300 K it changes by −1.798 meV/K: −1.504 by vibrations and −0.294 by expansion. With r²SCAN+rVV10's static gap of 4.86 eV, that leaves 4.21 eV at 300 K.", "The phonons were calculated in one supercell, of 54 atoms and with one wave vector for its electrons, and interpolated to a mesh of 24×24×24, with a correction for longer polar waves. Halving that mesh moves the shifts at 0 and 300 K by 28 and 9 meV, and the slope by 0.17 meV/K. A hole couples so strongly that it may well trap itself, which this theory leaves out. The sum's broadening, of 20 meV, makes the polar phonons' part of the slope a tenth or two too steep."], "on_the_method": {"caveats": ["A hole couples so strongly that it may well trap itself, which this theory leaves out.", "A second learned potential, PET-MAD, gives its own expansion, likewise of a structure that it relaxed, by which the gap in r²SCAN+rVV10 moves by −15 and −75 meV, with a slope of −0.233 meV/K. Such potentials' expansions are typically 10 to 20% off measurement."]}}, "run_times": {"this_calculation": ["Our DFT code, r²SCAN single point (2 atoms, 5×5×5 k-mesh): 1 s on 4 vCPUs (Intel Xeon).", "Our DFT code, r²SCAN DFPT permittivity and Born charges with their ground state (2 atoms, 5×5×5 k-mesh, 6×6×6 k-mesh for the field's response in a reduced basis): 17 s on 4 vCPUs (Intel Xeon).", "The learned potential PET-OMAD, relaxation, and quasi-harmonic phonons in supercells (2-atom unit cell): 24 s on 4 vCPUs (AMD EPYC).", "Our DFT code, r²SCAN+rVV10 single point, 7 runs (2 atoms, 8×8×8 k-mesh): 2 to 5 s each on 4 vCPUs (Intel Xeon), summing to 17 s.", "Our DFT code, r²SCAN+rVV10 single point with band energies, 7 runs (2 atoms, 5×5×5 k-mesh, bands at 20 k-points): 2 to 5 s each on 4 vCPUs (Intel Xeon), summing to 21 s.", "The learned potential PET-MAD, relaxation, and quasi-harmonic phonons in supercells (2-atom unit cell): 33 s on 4 vCPUs (AMD EPYC)."]}}